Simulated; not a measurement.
{"formula": "SrGeIrO6", "space_group": "P-31c", "property": "band gap and magnetic moments under pressure", "method": {"name": "r²SCAN, from cells of slightly less and more volume with the shape and atoms relaxed, at 0 K", "program": "dft", "known_error": "In our tests of r²SCAN on nine mostly stiff crystals without moments, the gap's dE/d ln V was on average 1.0 eV from the measured one and its dE/dP 7 meV per GPa, though a soft crystal's error per GPa can be many times that, and those tests say nothing of a magnet's slopes."}, "notes": ["The slopes leave out spin–orbit coupling, which can change them.", "The remaining notes are on the crystal's structure and ground state.", "The magnetic orders were compared without spin–orbit coupling, which is strong on Ir, and can change which is lowest.", "r²SCAN can choose the wrong magnetic order, or give one to a crystal that really has none."], "caution": "Some of these results are doubtful; see the notes after them.", "values": {"gap_slope_with_pressure_meV_per_GPa": -4.4, "gap_slope_with_log_volume_eV": 0.45, "least_direct_gap_slope_with_log_volume_eV": 0.11, "log_moment_slope_with_log_volume": 0.05, "hydrostatic_bulk_modulus_GPa": 103}, "structure": {"cell": {"a": 5.082, "c": 10.805}, "sites": [["Sr", "2b", 0, 0, 0], ["Ge", "2c", "1/3", "2/3", 0.25], ["Ir", "2d", "2/3", "1/3", 0.25], ["O", "12i", 0.0042, 0.3779, 0.1524]], "relaxed_in": "r²SCAN", "starting_structure": "a calculated one from the Alexandria database"}, "ground_state": {"method": "r²SCAN", "program": "dft", "energy_above_hull_meV_per_atom": 4, "band_gap_eV": 0.53, "band_gap_with_spin_orbit_eV": 0.52, "magnetic_order": "antiferromagnetic", "kind_of_order_is_decided_in_this_method": false}, "notes_on_the_results": {"notes": ["With 2% less and more volume (steps of 0.02 in ln V), and the shape and atoms relaxed, in the same magnetic order, the pressure changes by +2.15 and −1.96 GPa, which is a bulk modulus of 103 GPa. Each 1% of volume changes a by 0.17% and c by 0.65%.", "The r²SCAN gap changes by −10 meV when squeezed and by +8 meV when stretched, so dE/d ln V is 0.45 eV and dE/dP is −4.4 meV per GPa.", "The least direct gap changes by −3 meV when squeezed and by +2 meV when stretched, so its dE/d ln V is 0.11 eV and its dE/dP is −1.1 meV per GPa.", "The integral of the spin density's size, which is 0.32 μB per atom, changes by −0.10% when squeezed and by +0.10% when stretched, so d ln m/d ln V is 0.05.", "A slope of under 1 eV in the volume is within the method's error, so even its sign is unsure.", "The remaining notes are on the crystal's structure and ground state.", "The magnetic order is undecided, since the states that were compared may fill their orbitals differently.", "Without a U, the gap in r²SCAN of a compound with moments on an open d shell can be several times too narrow."]}, "run_times": {"this_property": ["r²SCAN relaxation in a fixed cell, 7 runs (36 atoms, 90 k-points, spin-polarised): from 65 s (2 steps) to 2.1 min (5 steps) on 16 vCPUs (AMD EPYC), summing to 12 min.", "r²SCAN single point with band energies, 3 runs (36 atoms, 90 k-points, spin-polarised): from 45 s (bands at 29 k-points) to 73 s (bands at 64 k-points) on 16 vCPUs (AMD EPYC), summing to 3.0 min.", "Together these used 3.9 vCPU-hours."]}}